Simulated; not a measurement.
{"formula": "Mn2Ni9Ga", "space_group": "P4/mmm", "property": "electric field gradients and quadrupole couplings", "method": {"name": "r²SCAN", "program": "our DFT code", "known_error": "In our tests on 74 crystals, none a known magnet or with a U, 83 quadrupole couplings lay typically 10% from the measured ones, but small ones can be far off, and in four salts with nearly degenerate d orbitals Fe's Mössbauer splittings were mostly 1.6 to 3 times too large."}, "notes": ["The gradients are for atoms at rest. Vzz is the tensor's principal value of largest size. A coupling is the size of eQVzz/h, for the isotope's tabulated quadrupole moment Q (Stone, IAEA, INDC(NDS)-0833, 2021). A site's number counts its element's sites in the structure's order.", "The gradient at Ni1, Ni2, Ni3 and Ni4 is less sure than the known error says. In our repeats of gradients over 0.3 × 10²¹ V/m² that passed our other checks, our DFT code's and VASP's sizes differed by over a quarter at 17 of 48 sites of Ni and 12 of 44 of Ir, against 4% of all others.", "The gradients are those of the magnetic state, whose order, uneven filling of the orbitals or slight distortion can give a site a gradient or an asymmetry that the structure's symmetry forbids. Where it makes a site's atoms differ, the largest is given. An NQR line leaves out the hyperfine field of that order, which would split it.", "The remaining notes are on the crystal's structure and ground state.", "r²SCAN can give a metal moments that are too large, or that the real one lacks, and can choose the wrong order."], "caution": "Some of these results are doubtful; see the notes after them.", "values": {"sites": {"Mn": {"Vzz_1e21_V_per_m2": 0.03}, "Ni1": {"Vzz_1e21_V_per_m2": -0.66, "asymmetry": 0.0, "isotope": "61Ni", "quadrupole_coupling_size_MHz": 2.59, "highest_NQR_line_MHz": 1.3}, "Ni2": {"Vzz_1e21_V_per_m2": 1.19, "asymmetry": 0.14, "isotope": "61Ni", "quadrupole_coupling_size_MHz": 4.67, "highest_NQR_line_MHz": 2.35}, "Ni3": {"Vzz_1e21_V_per_m2": 1.2, "asymmetry": 0.0, "isotope": "61Ni", "quadrupole_coupling_size_MHz": 4.69, "highest_NQR_line_MHz": 2.34}, "Ni4": {"Vzz_1e21_V_per_m2": -0.18, "asymmetry": 0.38, "isotope": "61Ni", "quadrupole_coupling_size_MHz": 0.7, "highest_NQR_line_MHz": 0.359}, "Ga": {"Vzz_1e21_V_per_m2": 0.01}}}, "structure": {"cell": {"a": 3.553, "c": 10.573}, "sites": [["Mn", "2g", 0, 0, 0.3326], ["Ni", "1c", 0.5, 0.5, 0], ["Ni", "2e", 0, 0.5, 0.5], ["Ni", "2h", 0.5, 0.5, 0.332], ["Ni", "4i", 0, 0.5, 0.1656], ["Ga", "1a", 0, 0, 0]], "relaxed_in": "r²SCAN", "starting_structure": "a calculated one from the Alexandria database"}, "ground_state": {"method": "r²SCAN", "program": "our DFT code", "energy_above_hull_meV_per_atom": 3, "magnetic_order": "ferromagnetic"}, "notes_on_the_results": {"notes": ["At Ga, a coarser mesh of k-points changes the gradient by 154%.", "By Löwdin's projections, Ga's p orbital along the axis of Vzz holds 0.95 electrons, and the two across it 0.90 each on average. These counts move charge from anions to cations, so they compare only between sites with like neighbours, and to about 0.03 electron. In our tests an imbalance of under 0.2 electron followed the gradient poorly.", "At Mn, Ni1, Ni2, Ni3 and Ni4, a coarser mesh of k-points may change the gradient by up to a quarter, or by 0.04 × 10²¹ V/m² where it is small.", "At Mn the asymmetry comes out as 0.00, and 55Mn's coupling and highest NQR line as 0.224 and 0.067 MHz. Only Vzz is given as a value, and it shows only that the gradient is near zero, since in a metal so small a one may be mostly the k-mesh's noise.", "At Ga the asymmetry comes out as 0.00, with Vzz along c, and 69Ga's coupling and highest NQR line as 0.053 and 0.027 MHz. Only Vzz is given as a value, and it shows only that the gradient is near zero, since in a metal so small a one may be mostly the k-mesh's noise."]}, "run_times": {"this_property": ["Our DFT code, r²SCAN single point with electric field gradients, 2 runs (12 atoms, spin-polarised): 41 s (726 k-points) and 56 s (1,352 k-points) on 16 vCPUs (AMD EPYC).", "Our DFT code, r²SCAN single point (12 atoms, 726 k-points, spin-polarised): 47 s on 16 vCPUs (AMD EPYC).", "Together these used 38 vCPU-minutes."]}}